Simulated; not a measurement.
{"formula": "SrLaGaO4", "space_group": "I4mm", "property": "point defect", "of": {"defect": "La on Sr's site"}, "method": {"name": "DD-RSH-CAM supercell at one k-point, with the atoms held where r²SCAN left them after a search in PBEsol, and corrected for its size", "program": "VASP 6.6.1, with our DFT code for the band gap and the permittivities, and pydefect 0.10.1 for the correction"}, "notes": ["Charges from +1 to −1 were calculated, in a supercell of 63 atoms whose images lie 10.3 Å apart. There, at one mean-value k-point, away from Γ, VASP relaxed ten defect structures with PBEsol, and then, with r²SCAN, the best at each charge that the defect held. A relaxation stops, often at its first step in the second functional, once it is predicted to gain under 4 meV more in the first or 8 meV in the second, and that gain is counted. One that runs out of steps may have up to 50 meV left. The size correction (after Kumagai and Oba) uses a static permittivity of 21 to 29 by axis.", "VASP then ran DD-RSH-CAM on three of the defect's structures and on the perfect cell, with the atoms held. Those are the states that were stable in r²SCAN or might become so, with any other spin that lay lowest in PBEsol but that neither of the two could hold, and the hybrid hasn't tested any other charge. The valence-band top is the perfect cell's highest level, moved by r²SCAN's step from its k-point to the true top, and the gap of 5.9 eV is DD-RSH-CAM's by our DFT code. DD-RSH-CAM's share of exact exchange falls from 100% at short range to 24% at long range, which is the inverse of the crystal's electronic permittivity, and is half way between at 0.3 Å.", "The remaining notes are on the crystal's structure and ground state.", "The gap in r²SCAN is typically 20 to 30% too narrow, by our tests."], "caution": "Some of these results are doubtful; see the notes after them.", "structure": {"cell": {"a": 3.849, "c": 12.575}, "sites": [["Sr", "2a", 0, 0, 0], ["La", "2a", 0, 0, 0.2836], ["Ga", "2a", 0, 0, 0.6353], ["O", "2a", 0, 0, 0.4739], ["O", "2a", 0, 0, 0.8068], ["O", "4b", 0, 0.5, 0.147]], "relaxed_in": "r²SCAN", "starting_structure": "a calculated one from the Materials Project"}, "values": {"stable_charges": null, "transition_levels": null}, "ground_state": {"method": "r²SCAN", "program": "our DFT code", "energy_above_hull_meV_per_atom": 0, "magnetic_order": "none"}, "notes_on_the_results": {"notes": ["Its levels in DD-RSH-CAM aren't settled, since at a charge of 0 a carrier has a wide orbital, which in so small a cell gains up to 0.4 eV too much by exchange with itself.", "Counting from the valence-band top, the study from r²SCAN's energies, in HSE06's gap of 4.8 eV, has (+1/0) shallow, about 0.013 eV from the conduction-band bottom by a hydrogen-like model.", "These further numbers aren't settled. By DD-RSH-CAM's own states, at +1, 0 and −1, (+1/0) lies 0.03 eV below the conduction-band bottom. The energy of so spread an electron depends on the cell. At its one k-point, the perfect crystal's lowest empty level lies 0.66 eV above the conduction-band bottom, and the electron gains up to 0.45 eV by exchange with itself."], "on_the_method": {"known_error": "This sort of defect wasn't checked systematically, but donors' levels deeper than 0.1 eV were 0.4 eV from measured ones on average, and anion vacancies' 0.2 eV."}}, "run_times": {"this_property": ["Our DFT code, r²SCAN DFPT permittivity and Born charges with their ground state (7 atoms, 100 k-points, further k-points of its own for the field's response): 19 s on 4 vCPUs (AMD EPYC).", "Our DFT code, RPA@r²SCAN dielectric matrix at one q-point with its ground state (7 atoms, 9 k-points, 836 empty bands, 150 eV screening cutoff): 17 s on 4 vCPUs (Intel Xeon).", "Our DFT code, DD-RSH-CAM single point (7 atoms, 75 k-points): 23 s on 16 vCPUs (Intel Xeon).", "Our DFT code, DD-RSH-CAM's screened stand-in single point with band energies (7 atoms, 75 k-points, bands at 4 k-points): 34 s on 16 vCPUs (Intel Xeon).", "Our DFT code, r²SCAN single point (7 atoms, 100 k-points): 5 s on 4 vCPUs (Intel Xeon).", "Our DFT code, HSE06 single point with band energies (7 atoms, 75 k-points, bands at 4 k-points): 23 s on 16 vCPUs (Intel Xeon).", "Our DFT code, r²SCAN single point with band energies (7 atoms, 243 k-points, bands at 4 k-points): 5 s on 4 vCPUs (Intel Xeon).", "Our DFT code, r²SCAN DFPT Γ-point phonons, permittivity and Born charges with their ground state (7 atoms, 100 k-points, further k-points of its own for the field's response): 29 s on 4 vCPUs (AMD EPYC).", "pydefect, finite-size charge corrections, 15 runs: 2 to 3 s each on 4 vCPUs, summing to 37 s.", "Its runs, timed or not, include those on the perfect crystal, and the semilocal search for the defect's structures."]}}